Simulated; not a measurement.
{"formula": "VAl3", "space_group": "I4/mmm", "property": "relaxed structure and ground state", "method": {"name": "revPBE+D3", "program": "dft", "in_general": "The crystal is relaxed with density functional theory in a plane-wave PAW code, using revPBE+D3, with spin. That is revPBE, a GGA functional, with the D3(BJ) correction for dispersion forces. DFT starts from a learned potential's guess (PET-MAD or PET-OMat) where that lies near the starting structure, and from the starting structure too where the guess goes far. A few collinear magnetic orders are tried wherever a moment survives, and the relaxation keeps the starting symmetry unless such an order lowers it. All this is at 0 K, for perfectly ordered crystals, without zero-point energy, spin–orbit coupling or a Hubbard U."}, "values": {"volume_Å3_per_atom": 13.87, "density_g_per_cm3": 3.95, "formation_energy_eV_per_atom": -0.3, "band_gap_eV": 0.0, "magnetic_order": "none"}, "structure": {"cell": {"a": 3.694, "c": 8.131}, "sites": [["V", "2a", 0, 0, 0], ["Al", "2b", 0, 0, 0.5], ["Al", "4d", 0, 0.5, 0.25]], "relaxed_in": "revPBE+D3", "starting_structure": "a calculated one from the Materials Project", "before_relaxation": {"space_group": "I4/mmm", "cell": {"a": 3.741, "c": 8.238}, "sites": [["V", "2a", 0, 0, 0], ["Al", "2b", 0, 0, 0.5], ["Al", "4d", 0, 0.5, 0.25]]}}, "notes_on_the_results": {"notes": ["Relaxed VAl₃: space group I4/mmm, 4 atoms in the primitive cell, 13.87 Å³ per atom, 3.95 g/cm³", "Neighbours: V has 12 Al (4 at 2.61 and 8 at 2.75 Å) [cuboctahedron]. Al1 has 4 V at 2.61 Å and 8 Al at 2.75 Å [cuboctahedron]. Al2 has 8 Al (4 at 2.61 and 4 at 2.75 Å) and 4 V at 2.75 Å [cuboctahedron]. The shortest V–V distance is 3.69 Å.", "Formation energy: −0.300 eV per atom, from bcc V (space group Im-3m) and fcc Al (space group Fm-3m).", "Magnetism: no moments. No lower state came from starting with parallel spins.", "Band gap (revPBE+D3): none, as the valence and conduction bands overlap, by at least 0.17 eV. The density of states at the Fermi level, averaged over about 0.1 eV, is 0.20 per eV per atom."]}, "run_times": {"this_calculation": ["revPBE+D3 single point, 4 runs (4 atoms): from 3 s (147 k-points, spin-polarised) to 3 s (600 k-points, spin-polarised, light settings) on 4 vCPUs (AMD EPYC), summing to 12 s.", "revPBE+D3 relaxation, 2 runs (4 atoms): 4 s (600 k-points, 6 steps) and 9 s (3,888 k-points, 5 steps) on 4 vCPUs (AMD EPYC).", "revPBE+D3 single point with band energies, 4 runs (4 atoms, 864 k-points): from 3 s (bands at 28 k-points) to 6 s (bands at 1,223 k-points) on 4 vCPUs (AMD EPYC), summing to 16 s.", "s-dftd3, D3 dispersion energies at several volumes (4 atoms): 2 s on 4 vCPUs (AMD EPYC).", "Together these used 2.9 vCPU-minutes."]}}